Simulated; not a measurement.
{"formula": "RhBr3", "space_group": "C2/m", "property": "Seebeck coefficient against doping and temperature", "of": {"carriers": "electrons"}, "method": {"name": "Boltzmann equation at a constant relaxation time, on r²SCAN's bands with spin–orbit coupling and without rVV10", "program": "The DFT code and BoltzTraP2 26.3.1", "known_error": "In our only tests with gaps over 1 eV in r²SCAN, on three oxides and TiCoSb, whose gaps reach 2.2 eV, it fell short of all 14 measured coefficients, typically by a third."}, "notes": ["BoltzTraP2 interpolated the bands from 218 k-points that symmetry leaves distinct, and misses further points near the edges by about 2 meV.", "Each mass is that of one parabolic band with as many electrons and the same conductivity or Seebeck coefficient. Those are of the electrons alone, and count the undoped crystal's own among them.", "The values without an axis are for grains of all orientations side by side. In so low a symmetry the axes are the conductivity's principal ones, which are found anew at each doping and temperature.", "While one sign of carrier conducts, the coefficient depends on how the relaxation time changes with energy, and not on its length. The second set of values has scattering in proportion to the density of states, which in doped crystals missed measurements by more, nearly always falling short, and sometimes had the wrong sign.", "Doping only moves the Fermi level in the static crystal's bands, which is crude at 10²¹ per cm³. Phonon drag and polarons are left out, and whether the crystal can be so doped or so heated isn't calculated.", "The remaining notes are on the crystal's structure and ground state.", "In our tests on compounds of Rh, Ir, Pd, Pt or Au with oxygen or a halogen, the gap in r²SCAN+rVV10 was typically 30 to 50% narrower than HSE06's, which may itself be too wide."], "caution": "Some of these results are doubtful; see the notes after them.", "values": {"net_doping_per_cm3": [1e+18, 1e+19, 1e+20, 1e+21], "seebeck_coefficient_microvolt_per_K": {"300 K": [-623, -426, -241, -121], "600 K": [-765, -566, -371, -193], "900 K": [-790, -624, -426, -234]}, "seebeck_coefficient_with_scattering_by_density_of_states_microvolt_per_K": {"300 K": [-537, -339, -149, 3], "600 K": [-656, -458, -262, -86], "900 K": [-705, -532, -335, -148]}, "seebeck_coefficient_by_axis_microvolt_per_K": {"best conducting": {"300 K": [-622, -425, -238, -110], "600 K": [-754, -556, -360, -181], "900 K": [-801, -614, -417, -225]}, "second": {"300 K": [-615, -418, -230, -108], "600 K": [-759, -561, -366, -222], "900 K": [-786, -643, -446, -249]}, "third": {"300 K": [-638, -442, -267, -168], "600 K": [-800, -602, -406, -193], "900 K": [-767, -627, -430, -240]}}, "conductivity_over_relaxation_time_1e18_per_ohm_m_s": {"300 K": [0.018, 0.18, 1.7, 12], "600 K": [0.01, 0.1, 1.0, 8.5], "900 K": [0.0075, 0.072, 0.72, 6.6]}, "conductivity_over_relaxation_time_by_axis_1e18_per_ohm_m_s": {"best conducting": {"300 K": [0.034, 0.34, 3.2, 21], "600 K": [0.018, 0.18, 1.7, 14], "900 K": [0.012, 0.12, 1.2, 11]}, "second": {"300 K": [0.013, 0.13, 1.2, 7.2], "600 K": [0.0067, 0.067, 0.65, 5.9], "900 K": [0.0054, 0.051, 0.51, 4.8]}, "third": {"300 K": [0.0087, 0.086, 0.81, 6.9], "600 K": [0.0064, 0.064, 0.63, 5.3], "900 K": [0.0049, 0.047, 0.46, 4.2]}}, "undoped_seebeck_coefficient_microvolt_per_K": {"900 K": -208}, "undoped_seebeck_coefficient_with_scattering_by_density_of_states_microvolt_per_K": {"900 K": -255}, "undoped_seebeck_coefficient_by_axis_microvolt_per_K": {"best conducting": {"900 K": -449}, "second": {"900 K": 95}, "third": {"900 K": -166}}, "undoped_conductivity_over_relaxation_time_1e18_per_ohm_m_s": {"900 K": 0.0019}, "undoped_conductivity_over_relaxation_time_by_axis_1e18_per_ohm_m_s": {"best conducting": {"900 K": 0.0024}, "second": {"900 K": 0.0017}, "third": {"900 K": 0.0017}}, "undoped_carriers_of_each_sign_per_cm3": {"900 K": 1.6e+17}, "fermi_level_above_the_conduction_band_bottom_eV": {"300 K": [-0.12, -0.06, 0.0, 0.09], "600 K": [-0.33, -0.21, -0.09, 0.04], "900 K": [-0.56, -0.39, -0.21, -0.02]}, "conductivity_mass_in_electron_masses": {"300 K": [1.5, 1.5, 1.6, 2.4], "600 K": [2.7, 2.7, 2.8, 3.3], "900 K": [3.9, 3.9, 3.9, 4.3]}, "seebeck_mass_in_electron_masses": {"300 K": [2.7, 2.7, 2.9, 4.5], "600 K": [4.1, 4.1, 4.1, 4.5], "900 K": [4.3, 4.3, 4.3, 4.3]}, "highest_power_factor_over_relaxation_time_1e10_W_per_m_K2_s": {"300 K": 17, "600 K": 32, "900 K": 36}, "doping_at_that_power_factor_per_cm3": {"300 K": 1e+21, "600 K": 1e+21, "900 K": 1e+21}, "seebeck_coefficient_at_that_power_factor_microvolt_per_K": {"300 K": -121, "600 K": -193, "900 K": -234}, "gap_of_these_bands_eV": 1.42}, "structure": {"cell": {"a": 6.297, "b": 10.908, "c": 6.337, "beta": 108.15}, "sites": [["Rh", "4g", 0, 0.1666, 0], ["Br", "4i", 0.2235, 0, 0.2348], ["Br", "8j", 0.2472, 0.3254, 0.2325]], "relaxed_in": "r²SCAN+rVV10", "starting_structure": "a calculated one from the Materials Project"}, "ground_state": {"method": "r²SCAN+rVV10", "program": "dft", "energy_above_hull_meV_per_atom": 0, "magnetic_order": "none"}, "notes_on_the_results": {"notes": ["The undoped crystal's own electrons and holes change the coefficient by 10 μV/K or more up to 10¹⁸ per cm³ at 900 K, and the second set's often at heavier doping and lower temperature too. Those values hang on the gap, and on giving electrons and holes the same relaxation time. r²SCAN usually makes a gap too narrow. HSE06 gives these bands a gap of 2.49 eV.", "The bands have a gap of 1.42 eV, against a gap of 1.43 eV without spin–orbit coupling.", "Within 0.3 eV of their bottom, the conduction bands have minima at a point near k = (0.17, 1, 0.35) (2 valleys), at the zone-boundary point k = (0, 1, 0) (one valley, 0.13 eV higher), at Γ (one valley, 0.13 eV higher), at a point near k = (0.21, 0.65, 0.27) (4 valleys, 0.14 eV higher) and further off at other points. Here k is in the reciprocal axes of the conventional cell. Valleys with a barrier of under 15 meV between them count as one.", "The undoped values hang on the gap, and the coefficient above all on the assumption that electrons and holes have the same relaxation time. At 300 and 600 K the gap is too wide for the sums to give them.", "The highest power factor is sought among the dopings of 10¹⁷ to 10²¹ per cm³ that give the coefficient the carriers' own sign, and leave the Fermi level within 0.5 eV of the gap. At 300, 600 and 900 K it is still rising at one of those limits."]}, "run_times": {"this_property": ["r²SCAN single point, 2 runs (8 atoms): 6 s (45 k-points) and 14 s (192 k-points) on 4 vCPUs (AMD EPYC).", "r²SCAN single point with band energies, 3 runs (8 atoms, 45 k-points): from 7 s (bands at 17 k-points) to 16 s (bands at 119 k-points) on 4 vCPUs (AMD EPYC), summing to 32 s.", "r²SCAN+SOC single point with band energies, 2 runs (8 atoms, 45 k-points): 14 s (bands at 64 k-points) and 27 s (bands at 194 k-points) on 16 vCPUs (AMD EPYC).", "BoltzTraP2, band interpolation and Boltzmann transport (8 atoms, 11 bands, 218 irreducible k-points): 6 s on 4 vCPUs (AMD EPYC).", "BoltzTraP2, band interpolation and search for valleys (8 atoms, 11 bands, 218 irreducible k-points): 3 s on 4 vCPUs (AMD EPYC).", "Together these used 15 vCPU-minutes."]}}